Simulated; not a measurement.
{"material": "amorphous Si₀.₈Ga₀.₂O₁.₉ on Ge", "family": "amorphous insulators on silicon, germanium and other cubic channels", "design": {"channel": "Ge", "host": "Si", "guest": "Ga", "share": 0.2, "nitrogen": 0}, "what": "one periodic stack of amorphous Si₀.₈Ga₀.₂O₁.₉ and Ge(001), with two interfaces", "formula": "Ga10Ge88O111Si40", "method": "A stack is periodic, with two abrupt interfaces on Ge(001), and has no native oxide, interlayer, hydrogen or fixed charge. The insulator has just enough extra anions to take the electrons of the faces' cut bonds. The insulator was melted and quenched between the faces by the learned potential PET-MAD, with every mass set to 25 u, under restraints that keep the channel whole, its back bonds free of anions, the anions apart and the film unpolarised. Then r²SCAN relaxed it for up to about eight steps at one k-point, with the channel's inner planes held, and lined up the two sides by the potentials at their atoms. The insulator's edges are medians over 6 cells of the glass alone, which PET-MAD quenched and r²SCAN relaxed. They are from PBE0 with 1/ε∞ of exact exchange, in one snapshot of PET-MAD's zero-point and 300 K vibrations. The channel's edges are HSE06's at r²SCAN's lattice, with the valence edge raised as spin–orbit coupling raises r²SCAN's. The code is our DFT code, but for the channel's lattice and spin–orbit shift and the glass's ε∞, which are VASP's.", "check_against_measurements": {"summary": "This method failed its check, against internal photoemission from one group on 12 channels and photoemission from seven groups on silicon. Between channels, a change in the insulator's conduction edge over the channel's valence edge was 0.68 eV off (root mean square), where 0.5 was allowed and predicting no change gives 0.70. A change of insulator was 0.69 eV off for electrons, against 0.64, and 0.87 for holes, against 0.92. Without silica, both were about twice as far off as predicting no change. Against internal photoemission, the conduction edges of insulators other than silica lay 0.5 eV too low on silicon, on average, and 0.5 eV too high on germanium. Barriers for holes were 0.7 eV too high on average, and Al₂O₃'s and HfO₂'s on silicon 0.9 to 2.3 eV too high. Nine of the alloy channels weren't compared, SiGe among them. The channel's gap, which the barrier for electrons subtracts, is unchecked, as are the density, the permittivity and the bonds.", "properties": {}}, "caveats": ["The potential feels no long-range field, and it sets where the ions near the interface end up, and so the interface's dipole. Melting eight pairs again in r²SCAN moved their mean barriers by up to 0.7 eV, and the standard errors leave that out.", "A stack has a gap if r²SCAN gives it over 0.3 eV at its one k-point. The others are averaged in, and the mean is unsound if they are the majority.", "By our own rule, a cell is partly crystallised if its cations' strongest Bragg peak is over half a perfect crystal's. Glassy ones have 0.15 to 0.4 of it, and some lie between.", "The hybrid's gaps of these glasses can miss those of real films by about 2 eV either way. Silica's is 9.9 eV against a measured 8.9 (Afanas'ev and Stesmans, 2000)."], "this_stack": {"electron_barrier_ev": 3.995, "hole_barrier_ev": 3.608, "r2scan_gap_at_one_k_point_ev": 0.424}, "mean_of_all_stacks": {"electron_barrier_ev": 3.318, "hole_barrier_ev": 4.284, "percent_with_a_gap": 90.0}, "partly_crystallised": false, "strongest_bragg_peak_of_the_cations": 0.163, "mean_atom_of_the_channel_faces": {"bonds_to_insulator_anions": 1.938, "bonds_to_insulator_cations": 0.0, "bonds_along_the_face": 0.0, "share_with_under_four_bonds": 0.125}, "largest_force_left_ev_angstrom": 0.084, "quench_ps": 13.8, "structure_from_learned_potential": {"lattice_angstrom": [[11.361, 0.0, 0.0], [0.0, 11.361, 0.0], [0.0, 0.0, 33.765]], "sites_fractional": [["Ge", 0.0034, 0.0009, 0.4111], ["Ge", 0.2941, 0.2598, 0.4217], ["Ge", 0.0145, 0.5101, 0.4059], ["Ge", 0.2069, 0.7231, 0.4227], ["Ge", 0.5206, 0.0259, 0.4431], ["Ge", 0.8043, 0.2998, 0.4207], ["Ge", 0.4914, 0.4915, 0.415], ["Ge", 0.8054, 0.7891, 0.4228], ["Ge", 0.1455, 0.368, 0.3775], ["Ge", 0.3994, 0.108, 0.3822], ["Ge", 0.131, 0.871, 0.3746], ["Ge", 0.3704, 0.6358, 0.3802], ["Ge", 0.6411, 0.382, 0.3783], ["Ge", 0.8757, 0.1362, 0.3772], ["Ge", 0.6247, 0.8872, 0.3892], ["Ge", 0.8795, 0.6417, 0.3736], ["Ge", 0.007, 0.2536, 0.3363], ["Ge", 0.2583, 0.0044, 0.3376], ["Ge", 0.0059, 0.7559, 0.3326], ["Ge", 0.2576, 0.5044, 0.3362], ["Ge", 0.5063, 0.2509, 0.3386], ["Ge", 0.7456, 0.0018, 0.3395], ["Ge", 0.5072, 0.7583, 0.3406], ["Ge", 0.7549, 0.5082, 0.3354], ["Ge", 0.125, 0.125, 0.2944], ["Ge", 0.375, 0.375, 0.2944], ["Ge", 0.125, 0.625, 0.2944], ["Ge", 0.375, 0.875, 0.2944], ["Ge", 0.625, 0.125, 0.2944], ["Ge", 0.875, 0.375, 0.2944], ["Ge", 0.625, 0.625, 0.2944], ["Ge", 0.875, 0.875, 0.2944], ["Ge", 0.0, 0.0, 0.2523], ["Ge", 0.25, 0.25, 0.2523], ["Ge", 0.0, 0.5, 0.2523], ["Ge", 0.25, 0.75, 0.2523], ["Ge", 0.5, 0.0, 0.2523], ["Ge", 0.75, 0.25, 0.2523], ["Ge", 0.5, 0.5, 0.2523], ["Ge", 0.75, 0.75, 0.2523], ["Ge", 0.125, 0.375, 0.2103], ["Ge", 0.375, 0.125, 0.2103], ["Ge", 0.125, 0.875, 0.2103], ["Ge", 0.375, 0.625, 0.2103], ["Ge", 0.625, 0.375, 0.2103], ["Ge", 0.875, 0.125, 0.2103], ["Ge", 0.625, 0.875, 0.2103], ["Ge", 0.875, 0.625, 0.2103], ["Ge", 0.0, 0.25, 0.1682], ["Ge", 0.25, 0.0, 0.1682], ["Ge", 0.0, 0.75, 0.1682], ["Ge", 0.25, 0.5, 0.1682], ["Ge", 0.5, 0.25, 0.1682], ["Ge", 0.75, 0.0, 0.1682], ["Ge", 0.5, 0.75, 0.1682], ["Ge", 0.75, 0.5, 0.1682], ["Ge", 0.125, 0.125, 0.1262], ["Ge", 0.375, 0.375, 0.1262], ["Ge", 0.125, 0.625, 0.1262], ["Ge", 0.375, 0.875, 0.1262], ["Ge", 0.625, 0.125, 0.1262], ["Ge", 0.875, 0.375, 0.1262], ["Ge", 0.625, 0.625, 0.1262], ["Ge", 0.875, 0.875, 0.1262], ["Ge", 0.9984, 0.0045, 0.0828], ["Ge", 0.2458, 0.2512, 0.0827], ["Ge", 0.9937, 0.5043, 0.0836], ["Ge", 0.2443, 0.756, 0.0838], ["Ge", 0.5059, 0.0007, 0.0843], ["Ge", 0.746, 0.251, 0.0848], ["Ge", 0.4983, 0.5037, 0.0848], ["Ge", 0.7499, 0.7498, 0.0832], ["Ge", 0.115, 0.3785, 0.0412], ["Ge", 0.3826, 0.1284, 0.0438], ["Ge", 0.1179, 0.876, 0.039], ["Ge", 0.3729, 0.6284, 0.0442], ["Ge", 0.6225, 0.3784, 0.0443], ["Ge", 0.865, 0.1253, 0.0422], ["Ge", 0.6382, 0.8843, 0.0414], ["Ge", 0.8735, 0.6296, 0.0389], ["Ge", 0.9635, 0.2775, 0.0], ["Ge", 0.279, 0.9832, 0.004], ["Ge", 0.0487, 0.6993, 0.0005], ["Ge", 0.2655, 0.4831, 0.0034], ["Ge", 0.4814, 0.2775, 0.0014], ["Ge", 0.7836, 0.9776, 0.9894], ["Ge", 0.4875, 0.7728, 0.0056], ["Ge", 0.7545, 0.4831, 0.9994], ["O", 0.2099, 0.6322, 0.5354], ["O", 0.364, 0.8247, 0.5315], ["O", 0.3757, 0.869, 0.9892], ["O", 0.3997, 0.6408, 0.6039], ["O", 0.7472, 0.7606, 0.7579], ["Si", 0.7384, 0.3876, 0.8457], ["O", 0.8065, 0.8758, 0.5486], ["O", 0.3167, 0.7233, 0.9196], ["Ga", 0.3142, 0.7124, 0.5661], ["O", 0.9892, 0.8622, 0.6093], ["O", 0.4374, 0.5305, 0.9322], ["O", 0.5626, 0.0419, 0.7264], ["O", 0.7746, 0.8516, 0.9579], ["O", 0.6409, 0.5722, 0.7781], ["Si", 0.0391, 0.3013, 0.6978], ["O", 0.7814, 0.0872, 0.8309], ["O", 0.716, 0.9774, 0.6059], ["Si", 0.5275, 0.1194, 0.5665], ["O", 0.3497, 0.8957, 0.7767], ["O", 0.8179, 0.6801, 0.9098], ["O", 0.2256, 0.819, 0.6038], ["O", 0.2294, 0.795, 0.4671], ["Si", 0.295, 0.2129, 0.8498], ["O", 0.2044, 0.1352, 0.824], ["Si", 0.9817, 0.0903, 0.9374], ["O", 0.335, 0.9358, 0.8924], ["Si", 0.5199, 0.4868, 0.5061], ["O", 0.5965, 0.3689, 0.8501], ["O", 0.1597, 0.33, 0.6708], ["O", 0.8618, 0.3831, 0.9804], ["O", 0.3456, 0.6711, 0.6792], ["O", 0.2926, 0.4523, 0.7311], ["O", 0.2905, 0.2246, 0.4765], ["O", 0.8625, 0.0941, 0.5507], ["O", 0.0619, 0.2434, 0.5049], ["O", 0.7344, 0.6637, 0.5343], ["O", 0.9764, 0.146, 0.7927], ["O", 0.8237, 0.3195, 0.5457], ["Si", 0.2441, 0.934, 0.7475], ["Ga", 0.2005, 0.1404, 0.6758], ["O", 0.0211, 0.2519, 0.5799], ["Si", 0.7545, 0.0034, 0.5579], ["O", 0.087, 0.7312, 0.6641], ["O", 0.5641, 0.6318, 0.6617], ["O", 0.5366, 0.5419, 0.4618], ["O", 0.6661, 0.5708, 0.5976], ["Si", 0.0913, 0.7685, 0.6182], ["O", 0.4474, 0.1984, 0.5372], ["Si", 0.6648, 0.7065, 0.7921], ["Si", 0.7823, 0.1506, 0.8739], ["Si", 0.0505, 0.9198, 0.8815], ["O", 0.9346, 0.008, 0.9736], ["O", 0.5452, 0.2545, 0.9542], ["Ga", 0.1485, 0.1205, 0.4877], ["Ga", 0.5662, 0.905, 0.6131], ["O", 0.544, 0.7799, 0.797], ["O", 0.4527, 0.9414, 0.6528], ["O", 0.1655, 0.5052, 0.8086], ["O", 0.6021, 0.6294, 0.8923], ["O", 0.4151, 0.2356, 0.8242], ["O", 0.3603, 0.2072, 0.6816], ["O", 0.9226, 0.8705, 0.8937], ["O", 0.7681, 0.1294, 0.7518], ["O", 0.7644, 0.2757, 0.4702], ["O", 0.5855, 0.1908, 0.604], ["O", 0.8271, 0.4913, 0.4939], ["Si", 0.2878, 0.8071, 0.8821], ["O", 0.3603, 0.6638, 0.7724], ["O", 0.0385, 0.9815, 0.8394], ["O", 0.4064, 0.4575, 0.6529], ["O", 0.2119, 0.0632, 0.6298], ["O", 0.6886, 0.3458, 0.6532], ["Si", 0.6717, 0.4364, 0.7675], ["Ga", 0.8352, 0.8383, 0.6018], ["O", 0.3309, 0.1596, 0.8922], ["Si", 0.3473, 0.2837, 0.5191], ["O", 0.7833, 0.5073, 0.8648], ["O", 0.2396, 0.2922, 0.5498], ["O", 0.4525, 0.0063, 0.583], ["O", 0.0658, 0.647, 0.5936], ["O", 0.5168, 0.5967, 0.536], ["O", 0.0853, 0.0207, 0.9139], ["O", 0.2912, 0.0233, 0.7134], ["O", 0.3593, 0.3657, 0.9894], ["O", 0.3507, 0.7654, 0.8419], ["O", 0.4071, 0.9358, 0.463], ["O", 0.2671, 0.0591, 0.9587], ["Si", 0.7848, 0.4118, 0.6813], ["O", 0.7746, 0.9377, 0.7091], ["Si", 0.8404, 0.8559, 0.7422], ["Si", 0.7345, 0.6358, 0.8747], ["Ga", 0.3175, 0.9567, 0.618], ["O", 0.4882, 0.0398, 0.9355], ["O", 0.9924, 0.7537, 0.9553], ["Ga", 0.3042, 0.6174, 0.7263], ["O", 0.7684, 0.3877, 0.7988], ["O", 0.0448, 0.36, 0.7412], ["O", 0.106, 0.607, 0.4353], ["O", 0.7891, 0.5454, 0.6649], ["O", 0.0675, 0.4527, 0.5452], ["O", 0.1358, 0.9949, 0.7694], ["Si", 0.0818, 0.7389, 0.7114], ["Si", 0.5969, 0.1302, 0.9374], ["O", 0.6347, 0.0631, 0.5396], ["O", 0.5486, 0.3645, 0.7746], ["O", 0.5783, 0.7844, 0.5784], ["O", 0.3993, 0.4114, 0.5091], ["Si", 0.0976, 0.3141, 0.5451], ["O", 0.1461, 0.8159, 0.8779], ["Si", 0.306, 0.8884, 0.4943], ["O", 0.6259, 0.3972, 0.5163], ["O", 0.955, 0.7862, 0.7258], ["Ga", 0.4394, 0.064, 0.6945], ["O", 0.6946, 0.1269, 0.6733], ["O", 0.8139, 0.7018, 0.4647], ["Si", 0.4882, 0.3576, 0.8185], ["O", 0.395, 0.4632, 0.8257], ["O", 0.0235, 0.2151, 0.9563], ["Si", 0.7631, 0.3711, 0.5068], ["O", 0.2509, 0.5482, 0.8799], ["O", 0.7334, 0.7121, 0.8344], ["Si", 0.8846, 0.2188, 0.5727], ["Si", 0.6933, 0.6249, 0.6415], ["Si", 0.4271, 0.5981, 0.6485], ["O", 0.8752, 0.9427, 0.7783], ["O", 0.8789, 0.1064, 0.9049], ["Si", 0.08, 0.5953, 0.5487], ["Ga", 0.3162, 0.3679, 0.684], ["Si", 0.5634, 0.5971, 0.937], ["O", 0.9133, 0.3494, 0.6794], ["O", 0.653, 0.1382, 0.8936], ["O", 0.6947, 0.0886, 0.9691], ["O", 0.7513, 0.7547, 0.6371], ["O", 0.7269, 0.4159, 0.7248], ["O", 0.9707, 0.6504, 0.5226], ["Si", 0.8395, 0.6301, 0.5051], ["O", 0.2283, 0.3349, 0.8575], ["O", 0.1014, 0.0913, 0.4372], ["Si", 0.4013, 0.7752, 0.7971], ["O", 0.1897, 0.8228, 0.7245], ["O", 0.8195, 0.206, 0.6142], ["O", 0.4032, 0.3683, 0.4264], ["Si", 0.7, 0.0598, 0.7157], ["O", 0.6627, 0.5155, 0.9584], ["Si", 0.353, 0.0474, 0.9204], ["Si", 0.8491, 0.0802, 0.7885], ["Si", 0.3069, 0.5816, 0.9219], ["O", 0.9228, 0.3994, 0.4275], ["Si", 0.6202, 0.6578, 0.5628], ["Si", 0.8771, 0.7922, 0.9306], ["Si", 0.2588, 0.4656, 0.8413], ["Ga", 0.1449, 0.4669, 0.758], ["O", 0.2191, 0.5379, 0.957], ["O", 0.2211, 0.9957, 0.5084], ["O", 0.0547, 0.1588, 0.6983], ["O", 0.5471, 0.7177, 0.9617], ["O", 0.8121, 0.2871, 0.8673], ["O", 0.9055, 0.9036, 0.4367], ["Si", 0.0904, 0.0694, 0.8066], ["O", 0.1278, 0.6145, 0.7302], ["Si", 0.6936, 0.2143, 0.6357]]}, "structure_after_r2scan": {"lattice_angstrom": [[11.361, 0.0, 0.0], [0.0, 11.361, 0.0], [0.0, 0.0, 33.765]], "sites_fractional": [["Ge", 0.995, 0.9947, 0.4117], ["Ge", 0.2854, 0.2543, 0.4223], ["Ge", 0.0088, 0.506, 0.4091], ["Ge", 0.1999, 0.7203, 0.4237], ["Ge", 0.5136, 0.0216, 0.4505], ["Ge", 0.7974, 0.2999, 0.4229], ["Ge", 0.4834, 0.4848, 0.4158], ["Ge", 0.7979, 0.784, 0.4231], ["Ge", 0.1383, 0.3654, 0.3773], ["Ge", 0.3984, 0.1011, 0.3826], ["Ge", 0.127, 0.8681, 0.3752], ["Ge", 0.3661, 0.6323, 0.3814], ["Ge", 0.6364, 0.3792, 0.3792], ["Ge", 0.87, 0.1352, 0.3787], ["Ge", 0.6154, 0.8884, 0.3873], ["Ge", 0.8756, 0.6361, 0.3736], ["Ge", 0.0021, 0.2498, 0.3367], ["Ge", 0.2559, 0.002, 0.3379], ["Ge", 0.0025, 0.7531, 0.3334], ["Ge", 0.2542, 0.5014, 0.3371], ["Ge", 0.5029, 0.2474, 0.3392], ["Ge", 0.7437, 0.9999, 0.3395], ["Ge", 0.5034, 0.755, 0.3403], ["Ge", 0.7505, 0.5042, 0.3356], ["Ge", 0.125, 0.125, 0.2944], ["Ge", 0.375, 0.375, 0.2944], ["Ge", 0.125, 0.625, 0.2944], ["Ge", 0.375, 0.875, 0.2944], ["Ge", 0.625, 0.125, 0.2944], ["Ge", 0.875, 0.375, 0.2944], ["Ge", 0.625, 0.625, 0.2944], ["Ge", 0.875, 0.875, 0.2944], ["Ge", 0.0, 0.0, 0.2523], ["Ge", 0.25, 0.25, 0.2523], ["Ge", 0.0, 0.5, 0.2523], ["Ge", 0.25, 0.75, 0.2523], ["Ge", 0.5, 0.0, 0.2523], ["Ge", 0.75, 0.25, 0.2523], ["Ge", 0.5, 0.5, 0.2523], ["Ge", 0.75, 0.75, 0.2523], ["Ge", 0.125, 0.375, 0.2103], ["Ge", 0.375, 0.125, 0.2103], ["Ge", 0.125, 0.875, 0.2103], ["Ge", 0.375, 0.625, 0.2103], ["Ge", 0.625, 0.375, 0.2103], ["Ge", 0.875, 0.125, 0.2103], ["Ge", 0.625, 0.875, 0.2103], ["Ge", 0.875, 0.625, 0.2103], ["Ge", 0.0, 0.25, 0.1682], ["Ge", 0.25, 0.0, 0.1682], ["Ge", 0.0, 0.75, 0.1682], ["Ge", 0.25, 0.5, 0.1682], ["Ge", 0.5, 0.25, 0.1682], ["Ge", 0.75, 0.0, 0.1682], ["Ge", 0.5, 0.75, 0.1682], ["Ge", 0.75, 0.5, 0.1682], ["Ge", 0.125, 0.125, 0.1262], ["Ge", 0.375, 0.375, 0.1262], ["Ge", 0.125, 0.625, 0.1262], ["Ge", 0.375, 0.875, 0.1262], ["Ge", 0.625, 0.125, 0.1262], ["Ge", 0.875, 0.375, 0.1262], ["Ge", 0.625, 0.625, 0.1262], ["Ge", 0.875, 0.875, 0.1262], ["Ge", 0.9951, 0.0054, 0.0831], ["Ge", 0.2455, 0.2504, 0.0824], ["Ge", 0.9975, 0.4998, 0.0829], ["Ge", 0.2468, 0.7494, 0.0844], ["Ge", 0.5067, 0.9998, 0.084], ["Ge", 0.7493, 0.2463, 0.0844], ["Ge", 0.4993, 0.5015, 0.0858], ["Ge", 0.7474, 0.7513, 0.0838], ["Ge", 0.1124, 0.3714, 0.0388], ["Ge", 0.3809, 0.1257, 0.0429], ["Ge", 0.1253, 0.8796, 0.0411], ["Ge", 0.3723, 0.6212, 0.0445], ["Ge", 0.619, 0.3722, 0.045], ["Ge", 0.8613, 0.1179, 0.0395], ["Ge", 0.6358, 0.881, 0.0403], ["Ge", 0.8595, 0.6158, 0.0396], ["Ge", 0.9585, 0.2693, 0.9981], ["Ge", 0.2803, 0.9784, 0.0033], ["Ge", 0.9938, 0.746, 0.0047], ["Ge", 0.2632, 0.4813, 0.0033], ["Ge", 0.4774, 0.276, 0.0012], ["Ge", 0.7757, 0.9718, 0.9882], ["Ge", 0.4841, 0.7665, 0.0081], ["Ge", 0.7438, 0.4723, 0.9975], ["O", 0.1826, 0.6262, 0.5355], ["O", 0.3422, 0.8164, 0.5334], ["O", 0.371, 0.8595, 0.9904], ["O", 0.3711, 0.6268, 0.6043], ["O", 0.7144, 0.75, 0.7553], ["Si", 0.7062, 0.3778, 0.843], ["O", 0.7839, 0.8707, 0.5488], ["O", 0.3175, 0.727, 0.9178], ["Ga", 0.2898, 0.7014, 0.5664], ["O", 0.9655, 0.8536, 0.6102], ["O", 0.4251, 0.5291, 0.9328], ["O", 0.5284, 0.0369, 0.7248], ["O", 0.7718, 0.8366, 0.9591], ["O", 0.6011, 0.5657, 0.7765], ["Si", 0.0131, 0.3018, 0.6962], ["O", 0.755, 0.0628, 0.8305], ["O", 0.6937, 0.9737, 0.6056], ["Si", 0.5067, 0.1161, 0.5655], ["O", 0.3262, 0.8943, 0.773], ["O", 0.81, 0.6724, 0.905], ["O", 0.2033, 0.8133, 0.6025], ["O", 0.2139, 0.799, 0.4673], ["Si", 0.2608, 0.2161, 0.8524], ["O", 0.1593, 0.1411, 0.8313], ["Si", 0.965, 0.0876, 0.9326], ["O", 0.3214, 0.9398, 0.8888], ["Si", 0.499, 0.4814, 0.5068], ["O", 0.5649, 0.3577, 0.8483], ["O", 0.1247, 0.3498, 0.6699], ["O", 0.8546, 0.3759, 0.9804], ["O", 0.3205, 0.6632, 0.6799], ["O", 0.2646, 0.4414, 0.7329], ["O", 0.2716, 0.222, 0.4768], ["O", 0.8432, 0.0885, 0.5515], ["O", 0.0418, 0.2372, 0.5061], ["O", 0.7035, 0.6636, 0.5316], ["O", 0.9445, 0.131, 0.7937], ["O", 0.8006, 0.3135, 0.5474], ["Si", 0.2157, 0.9314, 0.7457], ["Ga", 0.1709, 0.12, 0.6729], ["O", 0.0002, 0.2453, 0.5811], ["Si", 0.7338, 0.9993, 0.5579], ["O", 0.0787, 0.7414, 0.6658], ["O", 0.5376, 0.6224, 0.6612], ["O", 0.5235, 0.5358, 0.4628], ["O", 0.6429, 0.5691, 0.5961], ["Si", 0.0718, 0.7642, 0.6189], ["O", 0.4279, 0.1967, 0.5364], ["Si", 0.634, 0.698, 0.79], ["Si", 0.7558, 0.1376, 0.8713], ["Si", 0.0378, 0.9137, 0.8773], ["O", 0.9255, 0.0008, 0.969], ["O", 0.5444, 0.252, 0.9549], ["Ga", 0.1317, 0.1163, 0.4893], ["Ga", 0.5448, 0.901, 0.6119], ["O", 0.5177, 0.7771, 0.796], ["O", 0.4289, 0.9354, 0.65], ["O", 0.1386, 0.5024, 0.809], ["O", 0.5884, 0.634, 0.8936], ["O", 0.3765, 0.2323, 0.8241], ["O", 0.3204, 0.1961, 0.6836], ["O", 0.9113, 0.8664, 0.8924], ["O", 0.7351, 0.1155, 0.7524], ["O", 0.7461, 0.2733, 0.4712], ["O", 0.5627, 0.1855, 0.6035], ["O", 0.8038, 0.487, 0.4959], ["Si", 0.2758, 0.8082, 0.8809], ["O", 0.3305, 0.6615, 0.7708], ["O", 0.0327, 0.9525, 0.8318], ["O", 0.3806, 0.4474, 0.6555], ["O", 0.1912, 0.0605, 0.6244], ["O", 0.6624, 0.3433, 0.651], ["Si", 0.635, 0.4312, 0.7652], ["Ga", 0.8115, 0.8339, 0.6022], ["O", 0.3027, 0.1639, 0.8947], ["Si", 0.3263, 0.2814, 0.5193], ["O", 0.7512, 0.4935, 0.8652], ["O", 0.2189, 0.289, 0.5502], ["O", 0.4314, 0.0026, 0.5805], ["O", 0.0473, 0.6386, 0.5966], ["O", 0.489, 0.5917, 0.5363], ["O", 0.0665, 0.0269, 0.9056], ["O", 0.258, 0.991, 0.7042], ["O", 0.3545, 0.3628, 0.989], ["O", 0.3259, 0.7674, 0.839], ["O", 0.3967, 0.9354, 0.4678], ["O", 0.2401, 0.0372, 0.9574], ["Si", 0.7554, 0.4099, 0.6801], ["O", 0.7381, 0.9292, 0.7072], ["Si", 0.8068, 0.8437, 0.7384], ["Si", 0.7157, 0.6276, 0.8725], ["Ga", 0.296, 0.9518, 0.6133], ["O", 0.4599, 0.0459, 0.9384], ["O", 0.9821, 0.7404, 0.9538], ["Ga", 0.2763, 0.6041, 0.7259], ["O", 0.7342, 0.3866, 0.7963], ["O", 0.0199, 0.3464, 0.7419], ["O", 0.0978, 0.6064, 0.4372], ["O", 0.7632, 0.5436, 0.6638], ["O", 0.0427, 0.4461, 0.5473], ["O", 0.1353, 0.0301, 0.766], ["Si", 0.0504, 0.7319, 0.7122], ["Si", 0.5789, 0.1227, 0.9371], ["O", 0.6154, 0.0605, 0.5389], ["O", 0.5145, 0.3555, 0.7731], ["O", 0.5485, 0.78, 0.5778], ["O", 0.3769, 0.4087, 0.5086], ["Si", 0.076, 0.3084, 0.5462], ["O", 0.1333, 0.8107, 0.8821], ["Si", 0.2893, 0.8863, 0.4968], ["O", 0.6035, 0.3916, 0.5184], ["O", 0.9148, 0.7682, 0.7201], ["Ga", 0.4069, 0.0522, 0.6916], ["O", 0.6664, 0.1254, 0.6736], ["O", 0.8035, 0.6948, 0.4645], ["Si", 0.4549, 0.3507, 0.817], ["O", 0.3677, 0.4607, 0.8251], ["O", 0.0096, 0.2101, 0.9527], ["Si", 0.7408, 0.3663, 0.5085], ["O", 0.235, 0.5533, 0.8806], ["O", 0.7091, 0.6988, 0.8313], ["Si", 0.8635, 0.2127, 0.5739], ["Si", 0.6657, 0.6213, 0.6404], ["Si", 0.4, 0.5874, 0.6491], ["O", 0.8508, 0.9279, 0.7744], ["O", 0.8539, 0.1031, 0.9034], ["Si", 0.0552, 0.5885, 0.5511], ["Ga", 0.2814, 0.3595, 0.6842], ["Si", 0.5529, 0.5918, 0.9375], ["O", 0.8827, 0.3468, 0.6806], ["O", 0.6284, 0.1244, 0.8925], ["O", 0.6752, 0.0706, 0.9673], ["O", 0.7197, 0.7534, 0.6363], ["O", 0.6894, 0.4134, 0.7224], ["O", 0.9418, 0.6448, 0.5275], ["Si", 0.8157, 0.6259, 0.5063], ["O", 0.2022, 0.3414, 0.8613], ["O", 0.0906, 0.0843, 0.4388], ["Si", 0.3751, 0.7736, 0.794], ["O", 0.1345, 0.8206, 0.7362], ["O", 0.7974, 0.1982, 0.6153], ["O", 0.3916, 0.3641, 0.4267], ["Si", 0.6666, 0.0526, 0.7149], ["O", 0.6535, 0.5047, 0.9564], ["Si", 0.3288, 0.0466, 0.9194], ["Si", 0.8199, 0.0623, 0.7872], ["Si", 0.2971, 0.5865, 0.9217], ["O", 0.9152, 0.3993, 0.4315], ["Si", 0.5934, 0.6555, 0.5617], ["Si", 0.8657, 0.7825, 0.9275], ["Si", 0.2331, 0.4683, 0.842], ["Ga", 0.1154, 0.459, 0.7582], ["O", 0.213, 0.5521, 0.9596], ["O", 0.2071, 0.9948, 0.5114], ["O", 0.0294, 0.1589, 0.693], ["O", 0.5457, 0.7063, 0.9654], ["O", 0.7808, 0.2731, 0.8618], ["O", 0.8995, 0.8952, 0.4372], ["Si", 0.0672, 0.0669, 0.8055], ["O", 0.0982, 0.6049, 0.7286], ["Si", 0.6697, 0.2102, 0.6353]]}, "definitions": "The barrier for holes is the channel's valence edge less the insulator's, and that for electrons is the insulator's conduction edge less the channel's. By our own rule, the glass's valence edge passes over one filled level for every 20 anions, which in oxides usually puts it 0.2 to 0.7 eV under the highest, and with nitrogen can put it further. Its conduction edge passes over up to as many empty levels that are spread over fewer than ten atoms.", "run_times": ["r²SCAN and HSE06 on the channel's crystal in our DFT code (8 atoms): 44 s on 16 vCPUs (Intel Xeon).", "melt, quench and vibrations of the glass with PET-MAD, 6 runs (116 atoms): 928 to 2,333 s each on 4 vCPUs (AMD EPYC, Intel Xeon).", "r²SCAN relaxation of the glass in our DFT code, 6 runs (116 atoms): 116 to 770 s each on 16 vCPUs (AMD EPYC, Intel Xeon).", "levels of the glass in our DFT code, once with HSE06 and twice with dielectric-dependent PBE0, 6 runs (116 atoms): 387 to 1,150 s each on 16 vCPUs (AMD EPYC, Intel Xeon).", "melt and quench of the insulator on the channel with PET-MAD, 10 runs (249 atoms): 586 to 1,186 s each on 16 vCPUs (Intel Xeon).", "r²SCAN relaxation of the stack in our DFT code, 10 runs (249 atoms): 223 to 527 s each on 16 vCPUs (AMD EPYC, Intel Xeon)."]}